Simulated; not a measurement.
{"formula": "Cu3TiS4", "space_group": "P-43m", "property": "band gap", "method": {"name": "HSE06, without phonons or spin–orbit coupling", "program": "dft", "known_error": "In our tests HSE06 and r²SCAN disagreed on which magnets are half-metals, as on Co₂MnSi and Co₂FeSi, and we have no test of one spin's gap against measurement."}, "notes": ["HSE06 exaggerates a metal's splitting of the spins, and can make a half-metal of one that really has no such gap, or no moments.", "The calculation keeps the crystal's symmetry, so it could miss a gap that needs orbitals or charges to order, or atoms to pair."], "caution": "The crystal's structure or ground state is in some doubt; see the notes after the results.", "values": {"band_gap_eV": 0.0, "gap_of_one_spin_eV": 2.11, "sizes_of_the_largest_moments_within_atomic_spheres_μB": {"Cu": 0.17, "S": 0.1}}, "structure": {"cell": {"a": 5.279}, "sites": [["Cu", "3c", 0, 0.5, 0.5], ["Ti", "1a", 0, 0, 0], ["S", "4e", 0.2505, 0.2505, 0.2505]], "relaxed_in": "r²SCAN", "starting_structure": "a calculated one from the Alexandria database"}, "ground_state": {"method": "r²SCAN", "program": "dft", "energy_above_hull_meV_per_atom": 31, "band_gap_eV": 0.0, "magnetic_order": "ferromagnetic", "kind_of_order_is_decided_in_this_method": false}, "notes_on_the_results": {"notes": ["It is a half-metal in HSE06: the majority spin has a gap of 2.11 eV, with the Fermi level about 0.2 eV above the gap's lower edge.", "In r²SCAN it isn't a half-metal.", "The remaining notes are on the crystal's structure and ground state.", "Another structure of this formula, one from Alexandria in space group P-43m too but with its atoms arranged differently, lies 11 meV per atom below the crystal.", "The magnetic order is undecided, since the lowest states are too close to rank with confidence. DFT often gives a metal weak moments that the real one lacks, so this one's may not be real."]}, "run_times": {"this_property": ["HSE06 single point with band energies (8 atoms, 5×5×5 k-mesh, bands at 9 k-points, spin-polarised): 50 s on 16 vCPUs (Intel Xeon).", "PBEsol+U single point (8 atoms, 3×3×3 k-mesh, spin-polarised): 5 s on 4 vCPUs (Intel Xeon).", "HSE06 single point (8 atoms, 5×5×5 k-mesh, spin-polarised): 94 s on 16 vCPUs (Intel Xeon).", "Together these used 39 vCPU-minutes."]}}